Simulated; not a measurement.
{"property": "capture of carriers at a defect's level", "host": "Hf₀.₅Zr₀.₅O₂ in hafnia's polar orthorhombic form, with Hf and Zr in alternate (001) planes", "formula": "HfZrO4", "space_group": "Pc", "defect": "Cu on a site of Hf", "symbol": "Cu_Hf", "level": "(-2/-3)", "series": ["Capture at the levels of Cu_Hf in Hf₀.₅Zr₀.₅O₂ in hafnia's polar orthorhombic form, with Hf and Zr in alternate (001) planes", "Capture at the (-2/-3) level of Cu_Hf in Hf₀.₅Zr₀.₅O₂ in hafnia's polar orthorhombic form, with Hf and Zr in alternate (001) planes, alone and with a neighbouring defect", "Capture at the (-2/-3) level of defects on a site of Hf in Hf₀.₅Zr₀.₅O₂ in hafnia's polar orthorhombic form, with Hf and Zr in alternate (001) planes", "Capture at the (-2/-3) level of Cu on a cation's site, in several hosts"], "method": "Every value is calculated by DFT, and not measured, in our plane-wave PAW DFT code. Each is under its method's name: the screened hybrid HSE06; DD-r²SCAN, which is r²SCAN with a share of 1/ε∞ = 0.205 of unscreened exact exchange; the middle-range hybrid HISS; or plain r²SCAN, whose gap is too narrow. The cell has 144 sites, on r²SCAN's lattice, with one mean-value k-point and smooth cutoffs centred on 510 eV (HSE06 and HISS) and 540 eV (DD-r²SCAN and r²SCAN). Each charge's start came from a search of many sites, shapes and spins in r²SCAN and HSE06. HSE06 relaxed those starts. To find two states that a downhill path joins, one charge's structure is then given the other charge and relaxed. Each method relaxed both states at those spins, and followed each along the line through the minima, with closed shells kept unpolarised. Lower electronic states were searched for at both minima's structures, and not at the other points. The points take a looser SCF tolerance than the default, which moved a test's energy by under 0.2 meV. Where the carrier leaves its orbital on the defect, the difference of the two curves is extended as a straight line. Levels have Kumagai and Oba's correction (Phys. Rev. B 89, 195205), and count from that method's own band edges. The ions beyond the cell are added, as a second vibration that a point charge displaces, to the relaxation energies, Huang–Rhys factors, light, barriers and cross-sections. Cross-sections follow Alkauskas, Yan and Van de Walle (Phys. Rev. B 90, 075202), on each method's anharmonic curves. All take HSE06's electron–phonon coupling with the bands within 26 meV of the edge, uncorrected for the cell's charge, and a point charge's Sommerfeld factor at HSE06's harmonic mean mass. That analysis is by our own code. There is no spin–orbit coupling, dispersion term, vibrational entropy or narrowing of the gap by vibrations.", "lab_check": {"result": "This kind missed most of the marks that were set before it was compared with measurements. Only its levels passed. The figures are HSE06's, mostly for Si, Ge and GaN, and no gate oxide or silicon nitride was checked.", "levels": "Passed in HSE06 and DD-r²SCAN, and missed in the other two. 55 of 57 were found, and missed by 0.13 eV on average (10% of the gap), and by up to 0.67. DD-r²SCAN's missed by 0.13, HISS's by 0.18 and r²SCAN's by 0.28. Differences within a host missed by 0.14 eV, which is 90% of their mean size, though those over 0.2 eV had the right sign in 93% of pairs. The only three in oxides (Ga₂O₃ and ZnO) were all about 0.4 eV too shallow (34 to 71% of their depth). HSE06's gaps of GaN and AlN are 8% too narrow, and the other hybrids' 5 to 16% too wide. Oxides' gaps may be further off.", "relaxation_energies": "Missed. 20 were too large by 0.17 eV on average (53% of the measured mean), as an offset and not a factor, and the other hybrids' were larger still. In GaN about 0.07 eV of that comes from how the measured ones are defined. Changes within a host were good to 28%, and those over 0.1 eV had the right sign in 96% of pairs. Ten phonon energies were 37% too low, largely as they leave out the ions beyond the cell.", "light": "Missed. All 16 energies were too low, by 0.45 eV on average (17%; DD-r²SCAN's missed by 12% and HISS's by 11%) and by up to 1.3 in ZnO, though changes over 0.2 eV within a host all had the right sign. Ten widths in GaN were within 11% on average, but their order was unreliable.", "cross_sections": "Missed badly. 30 of 44 got a value. The 16 that release under three times their relaxation energy were off by a median factor of 10, and by up to 10⁵. The other 14 were off by a median factor of about 6,000, and by up to 10¹⁰ or more, nearly all too low, as were all 7 at attractive centres.", "barriers": "Missed. The cross-sections' own had a value for only 11, which missed by 0.02 eV on average, or as much as their size. Of the 16 classical barriers on the curves, 8 were under 0.1 eV, and the rest were 0.12 to 2.3 eV. So a high barrier or a small cross-section here doesn't show that the real capture is slow."}, "known_error": "A random sample, of 69 levels of 25 defects, was repeated in HSE06 in a cell about twice as large, at one k-point. In gaps over 2 eV the levels moved by 0.3% of the gap on average, the relaxation energies by 1.5% of their mean and the barriers by 5% of theirs. In narrower gaps those were 1.3%, 7% and 27%, the last mostly in a few cases. Cross-sections typically moved under twofold, but at worst by over 10⁵ (in Ge). By the later, fuller set of those repeats, about one in nine distances between the minima, and one in seven Huang–Rhys factors, moved by 10% or more. Searching 26 crossings in all coordinates changed their barriers by about 20% of their mean, and lowered 5 by over 0.1 eV. In a small cell, VASP's HSE06 repeated 172 sums of the two relaxation energies to 0.3% of their mean in the wider gaps, and to 0.5% in the narrower. In one more it ended in another electronic state, and was 55% higher. A barrier that rests on an extended curve is rough. Searching 47 defects again, with three times the random moves, found a state that was over 0.1 eV lower at 5 of their 154 stable charges (3%), all in oxides.", "definitions": "Q is the mass-weighted distance along the straight line from the higher charge's minimum (x = 0) to the lower's (x = 1). A charge's relaxation energy is its energy at the other's structure above its own minimum. Its phonon energy is from the cell's curvature along Q about that minimum, and its Huang–Rhys factor counts the phonons in its relaxation. A barrier on the curves is the least classical energy at which the two states meet, with the carrier at its band's edge. Tunnelling or a crossing off the line can make a real activation energy far lower, and a repulsive centre's field adds to it. Marcus's is (released − λ)²/4λ, for the mean relaxation energy λ, where the two are within twofold. A capture is inverted if it releases more than the final charge's relaxation energy. Light's energies are vertical ones, between the level and that band's edge. They're given where they lie in the gap and both charges keep the carrier on the defect, and don't show that it glows. A width is at half height, for a Gaussian. It takes one vibration along the line for all those in the cell, and so is narrower than they would give wherever soft and stiff ones both take part. A cross-section is for direct capture by many phonons alone, into one final structure, and is the coefficient over √(3kT/m), with the density-of-states mass. It leaves out capture through excited or hydrogen-like states, other vibrations, Auger capture and light, so a real one can be far larger. The carrier is taken to be in its band, though many oxides trap holes by themselves. A host's atom between the sites, with an empty site beside it, has sometimes just swung aside by about 1 Å, with its bonds whole. A small v is a vacancy.", "notes_with_values_in_HSE06_unless_they_name_another_method": ["In this host HSE06 traps a hole with no defect, about 0.35 eV from its band's edge. So a defect binds one only by as much as its level is deeper than that.", "Some of these results are doubtful; see the notes after them."], "band_gap_eV": {"HSE06": 5.62, "DD-r²SCAN": 6.33, "HISS": 6.49, "r²SCAN": 4.47}, "level_above_valence_band_eV": {"HSE06": 3.96, "DD-r²SCAN": 4.53, "HISS": 4.6, "r²SCAN": 3.08}, "distance_between_the_minima_u½Å": {"HSE06": 4.5, "DD-r²SCAN": 3.96, "HISS": 2.57, "r²SCAN": 5.51}, "longest_move_of_an_atom_Å": {"HSE06": 0.49, "DD-r²SCAN": 0.42, "HISS": 0.2, "r²SCAN": 0.63}, "part_of_each_relaxation_energy_from_ions_beyond_the_cell_eV": 0.29, "states": [{"charge": -2, "net_spin_μB": 1, "structure_in_HSE06": "One Cu lies on a 7-fold site of Hf, with 6 O at 1.99 to 2.56 Å.", "relaxation_energy_eV": {"HSE06": 1.41, "DD-r²SCAN": 1.37, "HISS": 1.21, "r²SCAN": 1.42}, "phonon_energy_meV": {"HSE06": 25, "DD-r²SCAN": 27, "HISS": 37, "r²SCAN": 23}, "Huang_Rhys_factor": {"HSE06": 48.0, "DD-r²SCAN": 43.0, "HISS": 29.0, "r²SCAN": 53.0}}, {"charge": -3, "net_spin_μB": 0, "structure_in_HSE06": "One Cu lies 0.74 Å from a 7-fold site of Hf, with 4 O at 1.96 to 2.48 Å.", "relaxation_energy_eV": {"HSE06": 1.06, "DD-r²SCAN": 1.06, "HISS": 1.17, "r²SCAN": 0.91}, "phonon_energy_meV": {"HSE06": 19, "DD-r²SCAN": 21, "HISS": 32, "r²SCAN": 17}, "Huang_Rhys_factor": {"HSE06": 44.0, "DD-r²SCAN": 41.0, "HISS": 31.0, "r²SCAN": 40.0}}], "electron_capture": {"reaction": "Cu_Hf(-2) + e⁻ → Cu_Hf(-3)", "centre": "repulsive", "energy_released_eV": {"HSE06": 1.66, "DD-r²SCAN": 1.8, "HISS": 1.9, "r²SCAN": 1.38}, "Marcus's_barrier_eV": {"HSE06": 0.04, "DD-r²SCAN": 0.07, "HISS": 0.11, "r²SCAN": 0.01}, "emitted_light_eV": {"HSE06": 0.6, "DD-r²SCAN": 0.74, "HISS": 0.73, "r²SCAN": 0.47}, "its_width_at_0_K_eV": {"HSE06": 0.44, "DD-r²SCAN": 0.45, "HISS": 0.54}, "absorbed_light_that_frees_the_carrier_eV": {"HSE06": 3.07, "DD-r²SCAN": 3.17, "HISS": 3.11, "r²SCAN": 2.81}, "direct_multiphonon_cross_section_at_300_K_cm²": {"HSE06": 3.6e-20, "DD-r²SCAN": 8.2e-21, "r²SCAN": 1.1e-19}, "its_range_among_the_hybrids_in_decades": 0.6, "in_HSE06": {"coupling_eV_per_u½Å": 0.0059, "coupling_taken_at": "Cu_Hf(-3)", "Sommerfeld_factor_at_300_K": 0.0004, "coefficient_at_300_K_cm³_per_s": 3.1e-13, "cross_section_cm²": {"150 K": 1.9e-21, "450 K": 1.8e-19}, "its_activation_energy_near_300_K_eV": 0.11}}, "hole_capture": {"reaction": "Cu_Hf(-3) + h⁺ → Cu_Hf(-2)", "centre": "attractive", "energy_released_eV": {"HSE06": 3.96, "DD-r²SCAN": 4.53, "HISS": 4.6, "r²SCAN": 3.08}, "barrier_rests_on_an_extended_curve_in": "HSE06, DD-r²SCAN and HISS", "barrier_on_the_curves_eV": {"DD-r²SCAN": "over 2.5", "HISS": "over 2.5"}, "Marcus's_barrier_eV": {"HSE06": 1.5, "DD-r²SCAN": 2.26, "HISS": 2.43, "r²SCAN": 0.79}, "emitted_light_eV": {"HSE06": 2.54, "DD-r²SCAN": 3.17, "HISS": 3.38, "r²SCAN": 1.66}, "its_width_at_0_K_eV": {"HSE06": 0.49, "DD-r²SCAN": 0.51, "HISS": 0.54, "r²SCAN": 0.45}, "absorbed_light_that_frees_the_carrier_eV": {"HSE06": 5.02, "DD-r²SCAN": 5.59, "HISS": 5.76, "r²SCAN": 3.99}, "doubts_on_the_cross_section": "An attractive centre often captures much faster through its hydrogen-like states.", "direct_multiphonon_cross_section_at_300_K_cm²": {"HSE06": "under 1e-24", "DD-r²SCAN": "under 1e-24", "r²SCAN": 4.4e-20}, "in_HSE06": {"coupling_eV_per_u½Å": 0.027, "coupling_taken_at": "Cu_Hf(-2)", "Sommerfeld_factor_at_300_K": 27.0}}, "agreement_between_methods": {"the_level_lies": {"in the gap's upper half": "HSE06, DD-r²SCAN, HISS and r²SCAN"}, "the_lower_barrier_on_the_curves_is": {"the electron's": "HSE06, DD-r²SCAN, HISS and r²SCAN"}, "the_electron's_capture_is": {"inverted": "HSE06, DD-r²SCAN, HISS and r²SCAN"}, "the_hole's_capture_is": {"inverted": "HSE06, DD-r²SCAN, HISS and r²SCAN"}, "range_of_λ_among_the_hybrids_as_percent_of_its_mean": 4}, "atoms_in_HSE06": {"orbital_that_takes_the_carrier": "By Löwdin's projections at x = 0.4 and one k-point, which can make like atoms differ, it has 75% on Cu1 (mostly d), 6% on O1 (mostly p) and 6% on O2 (mostly p), and 1% on the half of the atoms that is furthest from the defect.", "bonds_and_near_distances_that_change_most_Å_from_-2_to_-3": ["O4–Cu1 2.190 → 2.623", "O3–Cu1 2.105 → 2.478", "O5–Cu1 2.203 → 1.983", "O5–Hf1 3.134 → 2.992", "O2–Cu1 2.039 → 2.144", "Zr1–O3 2.231 → 2.133"], "columns": "atom | place at x = 0, in Å from the defect's middle | move to x = 1, in Å | moments at x = 0 and 1, in μB | Bader charges likewise", "nearest_atoms": ["Cu1 | 0.00 0.00 0.00 | 0.02 0.46 0.17 | 0.78 0.00 | 1.32 0.75", "O1 | -0.97 1.49 -0.87 | -0.10 0.06 -0.15 | 0.06 0.00 | -1.32 -1.32", "O2 | 1.64 0.83 -0.89 | 0.11 0.08 -0.13 | 0.06 0.00 | -1.33 -1.33", "O3 | -1.46 -1.11 1.03 | -0.10 -0.09 0.10 | 0.04 0.00 | -1.34 -1.33", "O4 | 1.18 -1.50 1.08 | 0.07 -0.14 0.10 | 0.04 0.00 | -1.35 -1.35", "O5 | 0.48 0.84 1.98 | -0.05 -0.09 0.12 | 0.00 0.00 | -1.32 -1.31", "O6 | 1.12 -1.71 -1.54 | 0.03 -0.01 0.00 | 0.00 0.00 | -1.36 -1.35", "O7 | -1.78 -1.33 -1.57 | -0.01 -0.02 0.01 | 0.00 0.00 | -1.34 -1.33", "Zr1 | -3.01 -0.18 2.33 | 0.00 -0.03 0.00 | 0.00 0.00 | 2.73 2.72", "Hf1 | -0.05 -0.17 4.89 | -0.01 0.00 0.00 | 0.00 0.00 | 2.77 2.77"]}, "curves_in_HSE06": {"columns": "x | Q in u½Å | the cell's energy in eV above its own minimum, of Cu_Hf(-2) | of Cu_Hf(-3). Brackets mark a point that the curve leaves out, as one charge's electrons are changing their state there or before it, and a dash one that wasn't obtained.", "points": ["-1.15 | -5.16 | 2.589 | 4.504", "-0.86 | -3.87 | 1.411 | 3.162", "-0.59 | -2.64 | 0.622 | 2.151", "-0.31 | -1.41 | 0.167 | 1.394", "0.00 | 0.00 | 0.000 | 0.774", "0.20 | 0.90 | 0.058 | 0.491", "0.40 | 1.80 | 0.220 | 0.278", "0.60 | 2.70 | 0.464 | 0.126", "0.80 | 3.60 | 0.771 | 0.033", "1.00 | 4.50 | 1.128 | 0.000", "1.42 | 6.38 | 2.041 | 0.166", "1.78 | 8.01 | 3.086 | 0.628", "2.13 | 9.60 | (4.361) | 1.413", "2.50 | 11.27 | – | 2.599"]}, "host_crystal": {"primitive_cell_Å": ["0.0000 5.0511 0.0000", "-0.0077 0.0000 5.0781", "5.2654 0.0000 -0.0080"], "supercell_matrix": [[-2, 1, -1], [1, -2, -1], [-1, -2, 1]], "nearest_image_Å": 12.5, "means_over_directions_in_r²SCAN": {"optical_permittivity": 4.88, "static_permittivity": 23.6, "mean_longitudinal_optical_phonon_meV": 83}, "masses_of_one_band_and_valley_in_HSE06": {"electron": {"density_of_states": 1.8, "harmonic_mean": 1.8}, "hole": {"density_of_states": 2.5, "harmonic_mean": 1.7}}}, "notes_on_the_results": {"notes_with_values_in_HSE06_unless_they_name_another_method": ["In HISS an atom ended over 0.25 Å from its start, so the values are for another structure than HSE06's.", "In r²SCAN an atom moves by over 0.6 Å, so one straight vibration describes the change only roughly."]}, "run_times": ["HSE06 relaxation and search for lower electronic states in our DFT code, 3 runs (144 atoms): 29 to 54 s each on one H100.", "HSE06 in our DFT code: both charges' relaxations, the points of both curves, and the searches for lower electronic states (144 atoms): 239 s on one H100.", "HSE06 relaxation of the perfect supercell, and band edges in the primitive cell, in our DFT code (144 atoms): 24 s on one H200.", "HSE06 electron–phonon couplings with the band edges in our DFT code (144 atoms): 187 s on one H100.", "DD-r²SCAN in our DFT code: both charges' relaxations, the points of both curves, and the searches for lower electronic states (144 atoms): 295 s on one H100.", "DD-r²SCAN relaxation of the perfect supercell, and band edges in the primitive cell, in our DFT code (144 atoms): 24 s on one H200.", "HISS in our DFT code: both charges' relaxations, the points of both curves, and the searches for lower electronic states (144 atoms): 292 s on one H100.", "HISS relaxation of the perfect supercell, and band edges in the primitive cell, in our DFT code (144 atoms): 34 s on one H200.", "r²SCAN in our DFT code: both charges' relaxations, the points of both curves, and the searches for lower electronic states (144 atoms): 804 s on 32 vCPUs (AMD EPYC).", "r²SCAN relaxation of the perfect supercell, and band edges in the primitive cell, in our DFT code (144 atoms): 17 s on 32 vCPUs (AMD EPYC)."]}